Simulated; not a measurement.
{"formula": "DyNiSb", "space_group": "F-43m", "property": "relaxed structure and ground state", "method": {"name": "revPBE+D3", "program": "our DFT code", "in_general": "The crystal is relaxed with density functional theory in our DFT code, a plane-wave PAW code, using revPBE+D3, with spin. That is revPBE, a GGA functional, with the D3(BJ) correction for dispersion forces. DFT starts from a learned potential's guess (PET-MAD or PET-OMat) where that lies near the starting structure, and from the starting structure too where the guess goes far. A few collinear magnetic orders are tried wherever a moment survives, and the relaxation keeps the starting symmetry unless such an order lowers it. All this is at 0 K, for perfectly ordered crystals, without zero-point energy, spin–orbit coupling or a Hubbard U.", "caveats": ["Holding 4f in the core can leave false steps in formation energy against La and Lu, which keep it in the valence. We haven't measured them in revPBE+D3. A frozen 4f shell overstates the lanthanides' contraction. In our r²SCAN tests against measured cells, insulators' volumes were typically 2% too large with Pr or Nd and 1 to 2% too small with Dy to Tm, against 0.5% too large with Y, La or Lu.", "Our PAW files hold the 4f electrons of Dy in the core, as those of a trivalent ion, so its 4f moments and levels are left out unless a method treats that shell by name."]}, "notes": ["Dy is calculated as trivalent, with its 4f electrons held in the core, so their moment and levels are left out. Its PAW file is pslibrary's, regenerated by Quantum ESPRESSO 7.5's atomic code with an added f projector that was set by agreement with VASP.", "Holding 4f in the core can leave false steps in formation energy against La and Lu, which keep it in the valence. We haven't measured them in revPBE+D3. A frozen 4f shell overstates the lanthanides' contraction. In our r²SCAN tests against measured cells, insulators' volumes were typically 2% too large with Pr or Nd and 1 to 2% too small with Dy to Tm, against 0.5% too large with Y, La or Lu."], "values": {"volume_Å3_per_atom": 20.23, "density_g_per_cm3": 9.38, "formation_energy_eV_per_atom": -0.948, "band_gap_eV": 0.35, "least_direct_gap_eV": 1.29, "magnetic_order_without_4f_moments": "none"}, "structure": {"cell": {"a": 6.238}, "sites": [["Dy", "4a", 0, 0, 0], ["Ni", "4c", 0.25, 0.25, 0.25], ["Sb", "4b", 0.5, 0.5, 0.5]], "relaxed_in": "revPBE+D3", "starting_structure": "a measured one from the Crystallography Open Database", "before_relaxation": {"space_group": "F-43m", "cell": {"a": 6.308}, "sites": [["Dy", "4a", 0, 0, 0], ["Ni", "4c", 0.25, 0.25, 0.25], ["Sb", "4b", 0.5, 0.5, 0.5]]}}, "measured": ["Measured at an unlisted temperature: a = 6.308 Å (Proc. Rare Earth Res. Conf., 11th 2, 642, 1974; COD 1524279). The relaxed volume is 3.3% smaller."], "notes_on_the_results": {"notes": ["Relaxed DyNiSb: space group F-43m, 3 atoms in the primitive cell, 20.23 Å³ per atom, 9.38 g/cm³", "Neighbours: Dy has 4 Ni at 2.70 Å and 6 Sb at 3.12 Å. Ni has 4 Sb at 2.70 Å and 4 Dy at 2.70 Å. Sb has 4 Ni at 2.70 Å and 6 Dy at 3.12 Å.", "Formation energy: −0.948 eV per atom, from hcp Dy (space group P6_3/mmc), ferromagnetic fcc Ni (space group Fm-3m) and rhombohedral Sb (space group R-3m).", "Magnetism: no moments survive from a start with parallel spins. Dy's 4f moment is left out, since its 4f electrons are held in the core.", "Band gap (revPBE+D3): 0.35 eV, indirect, from Γ to X. The least direct gap is 1.29 eV, at a point near k = (0.17, 0.06, 0). Here k is in the reciprocal axes of the conventional cell."]}, "run_times": {"this_calculation": ["Our DFT code, revPBE+D3 single point, 5 runs (3 atoms): from 1 s (9×9×9 k-mesh) to 4 s (5×5×5 k-mesh, spin-polarised) on 4 vCPUs, summing to 10 s.", "Our DFT code, revPBE+D3 relaxation (3 atoms, 7×7×7 k-mesh, 5 steps): 5 s on 4 vCPUs (AMD EPYC).", "Our DFT code, revPBE+D3 single point with band energies, 3 runs (3 atoms, 7×7×7 k-mesh): from 1 s (bands at 11 k-points) to 2 s (bands at 73 k-points) on 4 vCPUs (AMD EPYC), summing to 4 s.", "s-dftd3, D3 dispersion energies at several volumes (3 atoms): 1 s on 4 vCPUs (AMD EPYC).", "Together these used 80 vCPU-seconds."]}}